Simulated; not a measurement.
{"formula": "BiSbTe3", "space_group": "R3m", "property": "relaxed structure and formation energy", "method": {"name": "r²SCAN+rVV10", "program": "dft", "known_error": "On layered crystals in our tests, it missed measured formation enthalpies by 0.08 eV per atom and volumes by 1.9% on average. Its competing phases and elements may have used one too. Put on one zero, their energies agreed within 0.13 meV per atom in nine of ten, but about one magnetic run in fifty ended in another state."}, "notes": ["A learned potential took the relaxation's first steps, and DFT finished it. No distortion of lower symmetry was looked for, except any that an order of spins or orbitals brings, so the crystal may be unstable against one.", "The hull is built from a list of measured and predicted phases of these elements, in the same method. Most of those were relaxed by a learned potential and then loosely by DFT, which in a few left the potential's cell as it was.", "Without spin–orbit coupling, which lowers free atoms of Tl, Pb, Bi and Po, the cohesive energy is too high.", "A label such as Te1 counts that element's sites, in the structure's order.", "The formation energy is relative to rhombohedral Bi, rhombohedral Sb and trigonal Te.", "Our list of phases has no other structure of this formula, so none was compared.", "The relaxed crystal is itself among the listed phases, one from the Materials Project.", "Without spin–orbit coupling, the gap in r²SCAN+rVV10 of a compound of Pb, Bi or Po can be far wider than the real one, as it is in PbTe and Bi₂Te₃.", "With spin–orbit coupling a gap in r²SCAN+rVV10 is usually too narrow, so it needn't be nearer the real one than the gap without."], "caution": "Some of these results are doubtful; see the notes after them.", "values": {"formation_energy_eV_per_atom": -0.199, "energy_above_hull_meV_per_atom": 2, "cohesive_energy_eV_per_atom": 2.77, "band_gap_eV": 0.49, "gap_is_direct": true, "least_direct_gap_eV": 0.49, "density_g_per_cm3": 6.98, "volume_Å3_per_atom": 33.95, "magnetic_order": "none", "formation_energy_with_spin_orbit_eV_per_atom": -0.157, "band_gap_with_spin_orbit_eV": 0.0, "states_at_fermi_level_with_spin_orbit_per_eV_per_atom": null, "dimensions_of_bonding": 2, "is_polar": true, "nearest_neighbours_Å": {"Sb–Te": 3.01, "Bi–Te": 3.05}, "neighbours": {"Bi": "6 Te (3 at 3.05 and 3 at 3.25 Å) [BiTe₆ octahedron, angles 84 to 93°]", "Sb": "6 Te (3 at 3.01 and 3 at 3.18 Å) [SbTe₆ octahedron, angles 86 to 92°]", "Te1": "3 Bi at 3.05 Å", "Te2": "3 Sb at 3.18 Å and 3 Bi at 3.25 Å", "Te3": "3 Sb at 3.01 Å"}, "lowest_mixture_of_other_formulas": [{"formula": "BiSb3Te6", "space_group": "Cm", "share_of_atoms": 0.667, "formation_energy_eV_per_atom": -0.167, "structure_is_from": "the Materials Project"}, {"formula": "Bi2Te3", "space_group": "R-3m", "share_of_atoms": 0.333, "formation_energy_eV_per_atom": -0.268, "structure_is_from": "the Materials Project"}], "energy_above_that_mixture_meV_per_atom": 2}, "structure": {"cell": {"a": 4.338, "c": 31.251}, "sites": [["Bi", "3a", 0, 0, 0], ["Sb", "3a", 0, 0, 0.2046], ["Te", "3a", 0, 0, 0.3893], ["Te", "3a", 0, 0, 0.6006], ["Te", "3a", 0, 0, 0.8181]], "relaxed_in": "r²SCAN+rVV10", "before_relaxation": {"source": "a calculated one from the Materials Project", "space_group": "R3m", "cell": {"a": 4.364, "c": 31.936}, "sites": [["Bi", "3a", 0, 0, 0], ["Sb", "3a", 0, 0, 0.2069], ["Te", "3a", 0, 0, 0.3879], ["Te", "3a", 0, 0, 0.6018], ["Te", "3a", 0, 0, 0.8216]]}}, "notes_on_the_results": {"notes": ["The values with spin–orbit coupling rest on a further run, with no atom moved. All the others leave it out. In our tests on four compounds of Pb, formation energies lay 0.12 eV per atom below measured enthalpies on average without the coupling, and 0.03 below with it. Its states at the Fermi level have no value with spin–orbit coupling, since the mesh of k-points doesn't resolve so few.", "With a gap as narrow as this crystal's, r²SCAN+rVV10 can put the wrong valley lowest, as it does in Ge.", "Through its 6 Te, Bi shares edges with 6 Bi and 3 Sb, and corners with 3 Sb. Through its 6 Te, Sb shares edges with 3 Bi and 6 Sb, and corners with 3 Bi.", "The strongest bonds, judged by their lengths, form layers, and the shortest contact between those is Te–Te at 3.90 Å.", "No moments survive from a start with parallel spins.", "The band gap is direct, at Γ.", "With spin–orbit coupling any gap is at most 0.04 eV."]}, "run_times": {"relaxation_and_ground_state": ["r²SCAN+rVV10 single point, 2 runs (5 atoms): 10 s (64 k-points, spin-polarised) and 22 s (100 k-points) on 4 vCPUs (Intel Xeon).", "r²SCAN+rVV10 relaxation, 2 runs (5 atoms): 9 s (121 k-points, 7 steps) and 30 s (338 k-points, 6 steps) on 4 vCPUs (Intel Xeon).", "r²SCAN+rVV10 single point with band energies, 3 runs (5 atoms, 144 k-points): from 9 s (bands at 14 k-points) to 15 s (bands at 11 k-points) on 4 vCPUs, summing to 35 s.", "r²SCAN+rVV10+SOC single point with band energies (5 atoms, 100 k-points, bands at 9 k-points): 24 s on 4 vCPUs (Intel Xeon Platinum 8488C).", "r²SCAN+rVV10+SOC single point with band energies (5 atoms, 100 k-points, with a search for the band edges over many further k-points): 4 s on one H100 GPU.", "r²SCAN+rVV10+SOC single point with density of states (5 atoms, 121 k-points, 968-point k-mesh for the density of states): 29 s on 16 vCPUs (AMD EPYC).", "Together these used 16 vCPU-minutes and 4 s of an H100."]}}